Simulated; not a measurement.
{"formula": "V0.75Sc0.25B2", "space_group": "P6/mmm", "property": "random alloy", "of": {"alloy": "V1-xScxB2", "x": 0.25}, "method": {"name": "r²SCAN on a special quasirandom cell of 60 atoms, at 0 K and without the entropy of mixing", "program": "The DFT code, and icet 4.0 for the arrangement", "known_error": "We have no test on such alloys, and in our tests on eight alloys of two metals, the mixing energy missed the measured or fitted one by 17 meV per atom on average, and by 48 in Cu–Au."}, "notes": ["Neither end member was found to have moments, and the cell was calculated without spin.", "The distances are means over each shared site's 12 nearest atoms.", "The formation energy is relative to hcp Sc (ferromagnetic in r²SCAN, unlike the real metal; the moments lower that metal by about 40 meV per Sc atom), bcc V and α-rhombohedral B."], "values": {"mixing_energy_meV_per_atom": 2.6, "interaction_parameter_eV_per_shared_site": 0.042, "formation_energy_eV_per_atom": -0.804, "density_g_per_cm3": 4.78, "volume_Å3_per_atom": 8.24, "volume_above_vegards_law_percent": -0.7, "mean_nearest_neighbour_distances_Å": {"V–B": 2.34, "Sc–B": 2.37}}, "structure": {"cell": {"a": 3.013, "c": 3.143}, "sites": [[{"V": 0.75, "Sc": 0.25}, "1a", 0, 0, 0], ["B", "2d", "1/3", "2/3", 0.5]], "relaxed_in": "r²SCAN", "starting_structure": "one between the relaxed VB2 and ScB2, both begun in the structure of VB2, which is a measured one from the Crystallography Open Database"}, "ground_state": {"method": "r²SCAN", "program": "dft", "energy_above_hull_meV_per_atom": 25}, "notes_on_the_results": {"notes": ["Among measured and predicted phases the hull is of VB2 (P6/mmm) and ScVB4 (P6/mmm), and lies 22 meV per atom below the end members in this structure, from which the mixing energy is taken.", "The mixing energy takes the end members on the cell's own k-points, and would be 2.6 meV per atom with them on their usual meshes. In our tests on small cells of metals, the k-points left errors of up to 4 meV per atom in the mixing energy.", "The structure is the supercell's average, in VB2's symmetry, and the atoms lie up to 0.10 Å from its sites. A learned potential took the relaxation's first steps, and DFT finished it."]}, "run_times": {"this_property": ["r²SCAN single point, 9 runs: from 3 s (3 atoms, 8×8×8 k-mesh, spin-polarised) to 9 s (3 atoms, 4,320 k-points) on 4 vCPUs, summing to 42 s.", "r²SCAN relaxation, 2 runs (3 atoms): 6 s (1,764 k-points, 6 steps) and 13 s (22×22×22 k-mesh, 5 steps) on 4 vCPUs (Intel Xeon).", "r²SCAN single point with band energies (3 atoms, 13×13×13 k-mesh, bands at 632 k-points): 5 s on 4 vCPUs (AMD EPYC).", "The learned potential PET-MAD, first guess at the structure, which DFT may not use (3 atoms): 12 s on 4 vCPUs (Intel Xeon).", "r²SCAN single point, 6 runs (3 atoms): from 4 s (448 k-points, spin-polarised) to 17 s (4,320 k-points) on 4 vCPUs (AMD EPYC), summing to 40 s.", "r²SCAN single point (60 atoms, 6×6×6 k-mesh): 1.8 min on 16 vCPUs (AMD EPYC).", "r²SCAN relaxation, 4 runs (3 atoms): from 5 s (9×9×9 k-mesh, 6 steps) to 15 s (8,379 k-points, 5 steps) on 4 vCPUs (AMD EPYC), summing to 32 s.", "r²SCAN relaxation (60 atoms, 100 k-points, 5 steps): 1.9 min on 16 vCPUs (AMD EPYC).", "r²SCAN single point with band energies (3 atoms, 1,617 k-points, bands at 500 k-points): 5 s on 4 vCPUs (AMD EPYC).", "The learned potential PET-MAD, relaxations of the shaken end members, with the choice of their supercell (60 atoms): 29 s on 4 vCPUs (Intel Xeon).", "icet and the learned potential PET-MAD, search for a special quasirandom structure, and its relaxation to start DFT from (60 atoms): 22 s on 4 vCPUs (Intel Xeon).", "Together these used 71 vCPU-minutes.", "Its runs, timed or not, include those on its pure end members."]}}